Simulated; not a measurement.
{"property": "binding energies and charge levels of a defect pair", "host": "β-Ga₂O₃", "formula": "Ga2O3", "space_group": "C2/m", "defect": "C on a site of O next to Ti on a site of Ga", "symbol": "C_O–Ti_Ga", "method": "The defects' values and the gaps are calculated by DFT, and not measured. The main ones are the hybrid HSE06's, with PBE0's and r²SCAN's beside them where those were obtained. The program is the DFT code, a plane-wave PAW code, at 420 eV, with one mean-value k-point in each supercell. In every functional the cell is held at r²SCAN's lattice, and the host's sites and the distances between them are r²SCAN's. At each charge r²SCAN relaxed many starts in the small cell (sites, bonds made or broken, spins and random moves), and the best of those in the main cell. HSE06 then relaxed the best few at the charges that might be stable, with further starts where a carrier might settle on one atom. PBE0, whose gap is wider, relaxed HSE06's lowest states again. Charged cells have Kumagai and Oba's correction (Phys. Rev. B 89, 195205), by our own code, with the static permittivity. Band edges are the perfect crystal's in the same functional, a hybrid's from a coarse mesh plus r²SCAN's change to a fine one, and they aren't shifted to the measured gap. As a check of the size, r²SCAN's lowest structures were relaxed again in the large cell. There is no spin–orbit coupling, dispersion term or vibrational energy. Each run's spin is collinear and fixed. Open shells with no net spin were tried only on dangling bonds in a covalent crystal, or where some moments had turned over by themselves. Holes on separate anions were mostly tried only with parallel spins, so their net spin is undecided.", "known_error": "Against 60 measured levels of pairs, most of them in Si and none a deep one in an oxide, this method's HSE06 missed by 0.09 eV on average and by at most 0.42, so close levels or spins may be in the wrong order, and 14 of the 60 came out metastable or at or beyond a band's edge. Against 18 measured binding energies HSE06 missed by 0.21 eV on average and by at most 0.74, nearly always binding too strongly. Other functionals' values weren't checked against measurements. Levels in wide-gap oxides and nitrides are probably less sure, since they move with the share of exact exchange. The large cell moved about 95% of r²SCAN's levels and bindings by 0.09 eV or less, though it tends to move a layered host's further. Searching 61 defects again, with three times the random moves, found a lower state in HSE06 for 5 of them, by 0.2 to 0.5 eV, and at 7 of 183 stable charges.", "definitions": "The two parts are nearest neighbours of their kinds of site, except where an atom has left its site and joins them, and an interstitial lies beside its partner or on an atom beside it. A binding energy is the separate parts' energy less the pair's, so it's positive where they attract. At a fixed charge the parts share it in the cheapest way that their counted states allow, which may leave a hole (h⁺) or an electron (e⁻) to the crystal. At a given Fermi level each has its own stable charge, and electrons come and go at that level. A neutral defect is the lowest of its neutral state and its charged ones with their carriers given to the crystal, at the band's edge or self-trapped. Each charge has the lowest sites, shape and spin that were found for it, so a level may join states on unlike sites. Levels are thermodynamic. Stable charges, structures and unlabelled values are HSE06's. A level at or just beyond an edge is of a localised state, and may lie inside the real gap, above all where HSE06's is too narrow. Another functional's values are for the same charges, from its own valence band, and may lie outside its own gap. They're left out where no such state was obtained in it, or its lowest isn't counted. A state isn't counted if a carrier has over 30% of its weight spread on the far half of the atoms, so shallow, hydrogen-like levels are missing, and such a donor or acceptor shows as charged across the gap. Nor is one in which the host breaks down at an extreme charge, by joining its anions with more holes than the parts bring or by further atoms leaving their sites, though most that have a milder charge's shape do count, as do most pairs with v_O at +2. Such states weren't searched in full. A state's energy is its cell's less the perfect cell's, with its electrons exchanged at the valence band's top and no reservoir for its atoms. Its nearest atoms are in Å from its middle. An atom's moment is the spin in its share of the cell, which can be a neighbour's dangling bond's. A small v is a vacancy.", "notes_with_values_in_HSE06_unless_they_name_another_method": ["Some of these results are doubtful; see the notes after them."], "band_gap_eV": {"HSE06": 4.18, "PBE0": 4.9, "r2SCAN": 3.03}, "binding_energies": {"at_fixed_charge": [{"reaction": "C_O(+5) + Ti_Ga(+1) → C_O–Ti_Ga(+6)", "doubt": "Undecided, since in HSE06 it would move by +0.9 eV with the rearranged states that aren't counted.", "binding_eV": {"HSE06": -1.39, "PBE0": -1.41, "r2SCAN": -1.41, "r2SCAN_in_the_large_cell": -1.27}}, {"reaction": "C_O(+4) + Ti_Ga(+1) → C_O–Ti_Ga(+5)", "binding_eV": {"HSE06": -1.74, "PBE0": -1.75, "r2SCAN": -1.71}}, {"reaction": "C_O(+2) + Ti_Ga(+1) → C_O–Ti_Ga(+3)", "binding_eV": {"HSE06": -0.58, "PBE0": -0.59, "r2SCAN": -0.68, "r2SCAN_in_the_large_cell": -0.7}}, {"reaction": "C_O(0) + Ti_Ga(+1) → C_O–Ti_Ga(+1)", "binding_eV": {"HSE06": -0.01, "PBE0": -0.02, "r2SCAN": -0.02, "r2SCAN_in_the_large_cell": -0.02}}, {"reaction": "C_O(-1) + Ti_Ga(0) → C_O–Ti_Ga(-1)", "binding_eV": {"HSE06": 0.73, "PBE0": 0.71, "r2SCAN": 0.92, "r2SCAN_in_the_large_cell": 0.92}}], "by_fermi_level_in_HSE06": [{"fermi_level": "the host's own trapped hole's", "reaction": "C_O(+5) + Ti_Ga(+1) → C_O–Ti_Ga(+6)", "binding_eV": {"HSE06": -1.39}}, {"fermi_level": "mid-gap", "reaction": "C_O(+4) + Ti_Ga(+1) + 4 e⁻ → C_O–Ti_Ga(+1)", "binding_eV": {"HSE06": -0.84}}, {"fermi_level": "the conduction band's bottom", "reaction": "C_O(-2) + Ti_Ga(0) → C_O–Ti_Ga(-1) + e⁻", "binding_eV": {"HSE06": 0.51}}], "between_neutral_defects_in_HSE06": {"binding_eV": {"HSE06": 0.2}, "with_their_carriers_in_the_crystal": []}, "further_apart_in_r2SCAN": {"charge": -1, "about": "Some pairings beyond nearest neighbours, on the nearest pair's kinds of site, each relaxed once at its spin, with no search. A negative energy means that it's bound more strongly.", "pairings": [{"sites_apart_Å": 3.64, "energy_above_the_nearest_pair_eV": {"r2SCAN": 0.11}}]}}, "stable_charges_in_HSE06": [6, 5, 3, 1, -1], "charge_transition_levels": [{"transition": "(+6/+5)", "above_valence_band_eV": {"HSE06": 0.87, "PBE0": 1.25, "r2SCAN": -0.02}, "below_conduction_band_in_HSE06_eV": 3.31}, {"transition": "(+5/+3)", "above_valence_band_eV": {"HSE06": 1.75, "PBE0": 2.13, "r2SCAN": 0.8}, "below_conduction_band_in_HSE06_eV": 2.44}, {"transition": "(+3/+1)", "above_valence_band_eV": {"HSE06": 1.99, "PBE0": 2.37, "r2SCAN": 1.04, "r2SCAN_in_the_large_cell": 1.03}, "below_conduction_band_in_HSE06_eV": 2.2}, {"transition": "(+1/-1)", "above_valence_band_eV": {"HSE06": 3.23, "PBE0": 3.62, "r2SCAN": 2.33, "r2SCAN_in_the_large_cell": 2.34}, "below_conduction_band_in_HSE06_eV": 0.95}], "levels_of_metastable_charges_between": [{"transition": "(+5/+4)", "above_valence_band_eV": {"HSE06": 1.99, "r2SCAN": 0.93}, "below_conduction_band_in_HSE06_eV": 2.19}, {"transition": "(+4/+3)", "above_valence_band_eV": {"HSE06": 1.5, "r2SCAN": 0.67}, "below_conduction_band_in_HSE06_eV": 2.68}, {"transition": "(+3/+2)", "above_valence_band_eV": {"HSE06": 2.38, "r2SCAN": 1.32}, "below_conduction_band_in_HSE06_eV": 1.81}, {"transition": "(+2/+1)", "above_valence_band_eV": {"HSE06": 1.6, "r2SCAN": 0.76}, "below_conduction_band_in_HSE06_eV": 2.59}, {"transition": "(+1/0)", "above_valence_band_eV": {"HSE06": 3.31, "r2SCAN": 2.24}, "below_conduction_band_in_HSE06_eV": 0.87}, {"transition": "(0/-1)", "above_valence_band_eV": {"HSE06": 3.16, "r2SCAN": 2.42}, "below_conduction_band_in_HSE06_eV": 1.03}], "parts_alone": {"C_O": {"stable_charges_in_HSE06": [5, 4, 0, -1, -2], "charge_transition_levels": [{"transition": "(+5/+4)", "above_valence_band_eV": {"HSE06": 0.52, "PBE0": 0.91, "r2SCAN": -0.32, "r2SCAN_in_the_large_cell": -0.35}, "below_conduction_band_in_HSE06_eV": 3.66}, {"transition": "(+4/0)", "above_valence_band_eV": {"HSE06": 2.3, "PBE0": 2.68, "r2SCAN": 1.34, "r2SCAN_in_the_large_cell": 1.34}, "below_conduction_band_in_HSE06_eV": 1.89}, {"transition": "(0/-1)", "above_valence_band_eV": {"HSE06": 3.69, "PBE0": 4.07, "r2SCAN": 2.6, "r2SCAN_in_the_large_cell": 2.63}, "below_conduction_band_in_HSE06_eV": 0.49}, {"transition": "(-1/-2)", "above_valence_band_eV": {"HSE06": 3.96, "PBE0": 4.36, "r2SCAN": 3.24, "r2SCAN_in_the_large_cell": 3.24}, "below_conduction_band_in_HSE06_eV": 0.22}], "levels_of_metastable_charges_between": [{"transition": "(+4/+3)", "above_valence_band_eV": {"HSE06": 2.46, "PBE0": 2.84, "r2SCAN": 1.39, "r2SCAN_in_the_large_cell": 1.42}, "below_conduction_band_in_HSE06_eV": 1.73}, {"transition": "(+3/+2)", "above_valence_band_eV": {"HSE06": 2.19, "PBE0": 2.58, "r2SCAN": 1.23, "r2SCAN_in_the_large_cell": 1.21}, "below_conduction_band_in_HSE06_eV": 1.99}, {"transition": "(+2/+1)", "above_valence_band_eV": {"HSE06": 2.64, "PBE0": 3.03, "r2SCAN": 1.64, "r2SCAN_in_the_large_cell": 1.64}, "below_conduction_band_in_HSE06_eV": 1.54}, {"transition": "(+1/0)", "above_valence_band_eV": {"HSE06": 1.9, "PBE0": 2.29, "r2SCAN": 1.11, "r2SCAN_in_the_large_cell": 1.1}, "below_conduction_band_in_HSE06_eV": 2.28}]}, "Ti_Ga": {"stable_charges_in_HSE06": [1, 0], "charge_transition_levels": [{"transition": "(+1/0)", "above_valence_band_eV": {"HSE06": 3.52, "PBE0": 3.9, "r2SCAN": 2.99, "r2SCAN_in_the_large_cell": 2.99}, "below_conduction_band_in_HSE06_eV": 0.66}]}}, "states": [{"method": "HSE06", "charge": 6, "stable_for_fermi_levels_eV": [0.0, 0.87], "net_spin_μB": 1, "structure": "One C lies between the sites, with 3 O at 1.27 to 1.30 Å. One Ti lies between the sites, with 6 O at 1.76 to 2.29 Å. A 4-fold site of Ga is empty, 1.92 Å from the C and 1.27 Å from the Ti. A 3-fold site of O is empty, 2.29 Å from the C and 4.24 Å from the Ti. The two empty sites are 3.29 Å apart. Those two atoms are 2.86 Å apart. Of the host's other atoms, these have drawn apart: Ga–O from 1.94 to 2.59 Å, Ga–O from 1.94 to 2.67 Å and O–Ga from 1.94 to 2.61 Å. Its largest moments, in μB, are 0.49 on Ga.", "energy_eV": {"HSE06": 1590.238}, "of_which_Kumagai_Oba_correction_eV": 5.105, "nearest_atoms": ["C -0.86 -0.73 -0.19", "Ti 1.96 -0.27 -0.20", "O -0.92 -0.12 0.92", "O -1.75 -1.60 -0.46", "O 0.13 -0.50 -1.00", "O 1.86 1.19 0.79", "O 1.86 -1.73 0.79", "Ga -2.44 1.27 -1.87", "O 3.91 -0.27 -0.13", "Ga -2.39 2.97 1.25", "O 2.55 1.09 -1.92", "O 2.57 -1.64 -1.92", "Ga -2.74 -0.25 1.62", "Ga 3.85 -0.28 -2.02", "O -0.54 2.63 1.71", "O -2.53 1.32 2.55"], "next_state_found": {"method": "HSE06", "higher_by_eV": {"HSE06": 0.09}, "net_spin_μB": 1, "structure": "One C lies between the sites, with 3 O at 1.31 to 1.38 Å. One Ti lies between the sites, with 6 O at 1.77 to 2.30 Å. One O lies between the sites, with 1 C at 1.31 Å, 1 Ga at 1.90 Å and 2 O at 2.21 to 2.28 Å. A 4-fold site of Ga is empty, 2.15 Å from the C, 1.23 Å from the Ti and 2.05 Å from the O. A 4-fold site of O is empty, 2.35 Å from the C, 3.08 Å from the Ti and 1.41 Å from the O. A 3-fold site of O is empty, 1.93 Å from the C, 4.18 Å from the Ti and 1.51 Å from the O. Of the host's other atoms, these have drawn apart: Ga–O from 1.94 to 2.69 Å and Ga–O from 1.94 to 2.63 Å. Its largest moments, in μB, are 0.36 on C, 0.16 on Ga and 0.14 on O."}}, {"method": "HSE06", "charge": 5, "stable_for_fermi_levels_eV": [0.87, 1.75], "net_spin_μB": 0, "structure": "One C lies between the sites, with 3 O at 1.36 to 1.51 Å and 1 Ga at 2.10 Å. One Ti lies between the sites, with 6 O at 1.77 to 2.32 Å. One O lies between the sites, with 1 C at 1.36 Å, 1 Ga at 1.87 Å and 2 O at 2.20 to 2.33 Å. A 4-fold site of Ga is empty, 2.34 Å from the C, 1.18 Å from the Ti and 2.03 Å from the O. A 4-fold site of O is empty, 2.52 Å from the C, 3.04 Å from the Ti and 1.44 Å from the O. A 3-fold site of O is empty, 1.68 Å from the C, 4.12 Å from the Ti and 1.47 Å from the O. Of the host's other atoms, these have drawn apart: Ga–O from 1.94 to 2.79 Å.", "energy_eV": {"HSE06": 1591.107}, "of_which_Kumagai_Oba_correction_eV": 3.471, "nearest_atoms": ["C -0.85 -0.23 -0.96", "Ti 2.16 -0.37 -0.54", "O -0.72 0.26 0.31", "O -1.39 -1.50 -0.83", "O 0.52 -0.36 -1.56", "O 2.14 -1.83 0.46", "O 2.18 1.08 0.48", "Ga -2.27 -0.36 1.14", "Ga -2.01 0.93 -2.26", "O 4.19 -0.39 -0.43", "Ga -2.08 2.85 1.01", "Ga -0.26 -2.07 2.98", "Ga -0.29 1.31 2.99", "O 2.89 0.99 -2.25", "O 2.88 -1.76 -2.26", "O -0.56 -0.39 3.86", "O -2.20 1.19 2.23", "O -2.15 -1.90 2.17", "Ga -2.24 -1.93 -2.44", "Ga 4.16 -0.40 -2.31", "O -0.19 2.64 1.50", "O -3.00 2.48 -2.32"], "next_state_found": {"method": "HSE06", "higher_by_eV": {"HSE06": 0.49}, "net_spin_μB": 0, "structure": "One Ti lies on a 6-fold site of Ga, with 5 O at 1.76 to 2.08 Å. One C lies between the sites, with 3 O at 1.39 to 1.40 Å and 1 Ga at 2.00 Å. A 4-fold site of O is empty, 2.33 Å from the Ti and 2.05 Å from the C. Those two atoms are 3.97 Å apart. Of the host's other atoms, these have drawn apart: Ga–O from 1.94 to 2.62 Å and Ga–O from 1.94 to 2.70 Å."}}, {"method": "HSE06", "charge": 4, "stable_for_fermi_levels_eV": null, "net_spin_μB": 1, "structure": "One C lies between the sites, with 2 O at 1.33 to 1.37 Å, 1 Ga at 2.06 Å and 1 Ti at 2.35 Å. One Ti lies on a 6-fold site of Ga, with 5 O at 1.86 to 2.06 Å and 1 C at 2.35 Å. A 3-fold site of O is empty, 1.54 Å from the C and 2.14 Å from the Ti. Those two atoms are 2.35 Å apart. Of the host's other atoms, these have drawn apart: Ga–O from 1.94 to 2.74 Å and O–Ga from 1.94 to 2.87 Å. Its largest moments, in μB, are 0.43 on C and 0.27 on Ti.", "energy_eV": {"HSE06": 1593.097}, "of_which_Kumagai_Oba_correction_eV": 2.396}, {"method": "HSE06", "charge": 3, "stable_for_fermi_levels_eV": [1.75, 1.99], "net_spin_μB": 0, "structure": "One C lies between the sites, with 2 O at 1.40 to 1.44 Å, 1 Ga at 2.02 Å and 1 Ti at 2.06 Å. One Ti lies on a 6-fold site of Ga, with 5 O at 1.91 to 2.03 Å and 1 C at 2.06 Å. A 3-fold site of O is empty, 1.41 Å from the C and 2.03 Å from the Ti. Those two atoms are 2.06 Å apart. Of the host's other atoms, these have drawn apart: Ga–O from 1.94 to 2.78 Å and O–Ga from 1.94 to 2.81 Å.", "energy_eV": {"HSE06": 1594.6}, "of_which_Kumagai_Oba_correction_eV": 1.355, "nearest_atoms": ["C 0.52 -0.29 -0.76", "Ti -0.45 -0.61 1.04", "O 1.88 -0.32 -1.07", "O 0.03 -1.64 -0.61", "O -2.27 -0.58 0.46", "Ga -0.51 0.76 -2.15", "O -0.64 0.93 2.21", "O -0.59 -2.19 2.23", "O 1.47 -0.63 1.69", "Ga -0.47 2.62 1.09", "Ga -0.65 -2.15 -2.31", "Ga 2.90 -0.58 0.50"], "next_state_found": {"method": "HSE06", "higher_by_eV": {"HSE06": 0.11}, "net_spin_μB": 0, "structure": "One C lies between the sites, with 1 O at 1.26 Å, 1 Ga at 2.03 Å and 1 Ti at 2.16 Å. One Ti lies on a 6-fold site of Ga, with 5 O at 1.89 to 2.07 Å and 1 C at 2.16 Å. A 3-fold site of O is empty, 1.04 Å from the C and 2.14 Å from the Ti. Those two atoms are 2.16 Å apart. Of the host's other atoms, these have drawn apart: Ga–O from 1.94 to 3.09 Å."}}, {"method": "HSE06", "charge": 2, "stable_for_fermi_levels_eV": null, "net_spin_μB": 1, "structure": "One C lies 0.99 Å from a 3-fold site of O, with 1 O at 1.35 Å, 1 Ga at 1.98 Å and 1 Ti at 2.02 Å. One Ti lies on a 6-fold site of Ga, with 5 O at 1.92 to 2.10 Å and 1 C at 2.02 Å. Those two atoms are 2.02 Å apart. Of the host's other atoms, these have drawn apart: Ga–O from 1.94 to 3.01 Å. Its largest moments, in μB, are 0.48 on C, 0.23 on Ti and 0.11 on O.", "energy_eV": {"HSE06": 1596.976}, "of_which_Kumagai_Oba_correction_eV": 0.635}, {"method": "HSE06", "charge": 1, "stable_for_fermi_levels_eV": [1.99, 3.23], "net_spin_μB": 0, "structure": "One C lies 0.68 Å from a 3-fold site of O, with 1 O at 1.53 Å, 2 Ga at 1.97 Å and 1 Ti at 2.03 Å. One Ti lies on a 6-fold site of Ga, with 5 O at 1.89 to 2.14 Å and 1 C at 2.03 Å. Those two atoms are 2.03 Å apart.", "energy_eV": {"HSE06": 1598.575}, "of_which_Kumagai_Oba_correction_eV": 0.185, "nearest_atoms": ["C -1.00 0.00 0.20", "Ti 1.00 0.00 -0.20", "O -1.36 0.00 1.68", "O 1.23 1.49 -1.33", "O 1.23 -1.50 -1.33", "Ga -1.91 1.51 -0.68", "Ga -1.91 -1.51 -0.68", "O 2.86 0.00 0.53", "O 0.88 -1.56 1.26", "O 0.87 1.55 1.27"], "next_state_found": {"method": "HSE06", "higher_by_eV": {"HSE06": 1.23}, "net_spin_μB": 0, "structure": "One O lies between the sites, with 1 C at 1.45 Å and 2 Ga at 1.89 to 2.13 Å. One C lies 0.71 Å from a 3-fold site of O, with 1 O at 1.45 Å, 1 Ga at 1.95 Å and 1 Ti at 1.95 Å. One Ti lies on a 6-fold site of Ga, with 5 O at 1.92 to 2.16 Å and 1 C at 1.95 Å. A 3-fold site of O is empty, 1.07 Å from the O, 2.40 Å from the C and 3.65 Å from the Ti."}}, {"method": "HSE06", "charge": 0, "stable_for_fermi_levels_eV": null, "net_spin_μB": 1, "structure": "One C lies on a 3-fold site of O, with 2 Ga at 1.90 Å and 1 Ti at 1.91 Å. One Ti lies on a 6-fold site of Ga, with 1 C at 1.91 Å and 5 O at 1.91 to 2.14 Å. Those two atoms are 1.91 Å apart. Its largest moments, in μB, are 0.69 on C and 0.12 on Ti.", "energy_eV": {"HSE06": 1601.888}, "of_which_Kumagai_Oba_correction_eV": 0}, {"method": "HSE06", "charge": -1, "stable_for_fermi_levels_eV": [3.23, 4.18], "net_spin_μB": 0, "structure": "One C lies on a 4-fold site of O, with 3 Ga at 1.88 to 2.00 Å and 1 Ti at 1.92 Å. One Ti lies on a 6-fold site of Ga, with 5 O at 1.89 to 2.22 Å and 1 C at 1.92 Å. Those two atoms are 1.92 Å apart.", "energy_eV": {"HSE06": 1605.045}, "of_which_Kumagai_Oba_correction_eV": 0.115, "nearest_atoms": ["C 0.10 0.66 -0.69", "Ti -0.10 -0.66 0.69", "Ga 1.46 0.69 -1.99", "O -0.48 0.66 1.99", "Ga -1.68 0.72 -1.50", "O 1.86 -0.83 1.08", "Ga -0.03 2.19 0.60", "O -1.99 -1.00 0.10", "O -0.37 -2.40 1.89", "O 0.12 -2.38 -0.70"], "next_state_found": {"method": "HSE06", "higher_by_eV": {"HSE06": 0.11}, "net_spin_μB": 0, "structure": "One C lies on a 4-fold site of O, with 1 Ti at 1.89 Å and 3 Ga at 1.89 to 1.99 Å. One Ti lies on a 6-fold site of Ga, with 1 C at 1.89 Å and 5 O at 1.93 to 2.16 Å. Those two atoms are 1.89 Å apart."}}], "search": {"charges_tried": [-3, -2, -1, 0, 1, 2, 3, 4, 5, 6, 7], "r2SCAN_relaxations_in_the_small_cell": 542, "r2SCAN_relaxations_in_the_main_cell": 68, "HSE06_relaxations": 39}, "host_crystal": {"lattice": "relaxed in r²SCAN", "primitive_cell_Å": ["0.0000 3.0389 0.0000", "-1.3883 0.0000 5.6397", "6.1273 -1.5195 0.0024"], "atoms_Å": ["Ga 0.7000 0.0000 1.6630", "Ga 4.0390 1.5195 3.9792", "Ga 3.9246 0.0000 1.0480", "Ga 0.8144 1.5195 4.5941", "O 1.1667 0.0000 3.4363", "O 3.5723 1.5195 2.2059", "O 2.0360 0.0000 0.3591", "O 2.7030 1.5195 5.2830", "O 5.0319 0.0000 4.2674", "O -0.2929 1.5195 1.3748"], "static_permittivity_in_r2SCAN_xx_yy_zz": [10.2, 10.4, 12.2], "supercells": {"small": {"atoms": 80, "nearest_image_Å": 9.5}, "main": {"atoms": 170, "nearest_image_Å": 12.6, "matrix": [[-2, -2, -1], [-4, 1, 0], [1, -1, -2]], "k_point": [0.23, -0.188, -0.083]}, "large": {"atoms": 340, "nearest_image_Å": 16.3}}}, "notes_on_the_results": {"notes_with_values_in_HSE06_unless_they_name_another_method": ["C_O–Ti_Ga(+6) has rearranged so that its parts' sites are 3.29 Å apart, against 1.83 Å for the nearest such sites, so its binding and levels aren't those of a plain pair on nearest sites. One on neighbouring sites was 0.09 eV higher.", "C_O–Ti_Ga(+6) has a charge correction of 5.1 eV, so its energy is less sure.", "C_O–Ti_Ga(+6) fits a point charge poorly, so its correction may be off by 0.3 eV, by a rough estimate.", "C_O–Ti_Ga(+5) has more of the host's atoms off their sites than at -1, so its further carriers may be held by the rearranged host as much as by the defect.", "C_O–Ti_Ga(+5) has a charge correction of 3.5 eV, so its energy is less sure.", "C_O–Ti_Ga(+5) fits a point charge poorly, so its correction may be off by 0.3 eV, by a rough estimate.", "C_O–Ti_Ga(+6) has a state in which atoms of the host have joined or left their sites, which isn't counted, whether the host or a guest holds the further holes. It would lie under the less positive charges for a Fermi level below 1.77 eV. The state that is given lies 0.94 eV above it.", "C_O–Ti_Ga(+7) has a state in which atoms of the host have joined or left their sites, which isn't counted, whether the host or a guest holds the further holes. It would lie under the less positive charges for a Fermi level below 1.69 eV.", "C_O(+5) has a charge correction of 3.4 eV, so its energy is less sure.", "C_O(+5) fits a point charge poorly, so its correction may be off by 0.2 eV, by a rough estimate.", "C_O(+2) has more of the host's atoms off their sites than at -2, so its further carriers may be held by the rearranged host as much as by the defect.", "C_O(+6) has a state in which atoms of the host have joined or left their sites, which isn't counted, whether the host or a guest holds the further holes. It would lie under the less positive charges for a Fermi level below 1.61 eV.", "In HSE06 the host traps a hole by itself, 0.24 eV from the band's edge, so a further one that a defect holds no more than 0.05 eV deeper isn't counted."]}, "run_times": ["search of many r²SCAN relaxations, four at a time, in the small cell, 15 runs (80 atoms): 877 to 1,518 s each on 16 vCPUs (AMD EPYC, Intel Xeon).", "r²SCAN relaxation, in the main cell, 70 runs: 52 to 633 s each on 8 vCPUs (AMD EPYC, Intel Xeon).", "HSE06 band edges, in the primitive cell (10 atoms): 16 s on 32 vCPUs (AMD EPYC).", "r²SCAN band edges, in the primitive cell, 2 runs (10 atoms): 4 to 44 s each on 32 vCPUs (AMD EPYC).", "HSE06 relaxation, in the main cell, 40 runs: 7 to 22 s each on one H100.", "r²SCAN relaxation, in the large cell: 58 s on 32 vCPUs (AMD EPYC).", "r²SCAN relaxation, in the large cell, 5 runs: 6 to 13 s each on one H100.", "PBE0 relaxation, in the main cell, 6 runs: 6 to 12 s each on one H100.", "PBE0 band edges, in the primitive cell (10 atoms): 13 s on 32 vCPUs (AMD EPYC)."]}